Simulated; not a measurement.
{"formula": "Zn2GaPN4", "space_group": "I-4", "property": "orbital make-up of the electronic states", "method": {"name": "r²SCAN, with Löwdin's projections of the states", "program": "our DFT code", "known_error": "In our tests on 61 crystals, our DFT code and VASP agreed within 0.05 eV on a centre and 1 point on a share nine times in ten, but another choice of orbitals often changes a share by 10 to 60% of itself, and typically moves a centre by 0.1 eV, or by 0.3 for an early metal's d and 0.7 for a metal's p."}, "notes": ["Our DFT code projects the states on free atoms' orbitals, made orthogonal by Löwdin's method, and our own script averages over energy, so counts and shares are approximate.", "A shell's centre is the mean energy of the middle 80% of its filled states, over all its element's atoms, and its marks are the means around their 10% and 90% points. Its count includes its share of the bonds, so a formally empty shell has one too.", "What a shell has below the lowest energy that is counted, as in the 2s bands of N, O and F, is left out, so its count can be short.", "In our tests against measurement (in arXiv:1505.05245 and arXiv:2007.11150), r²SCAN put the d states of Zn and Cd 1.6 to 3.2 eV too high.", "Energies are from the valence-band top, and states are counted down to −12 eV, or −17 for Zn 3d and Ga 4s. A shell may have gaps between its marks, so its centre is a mean and needn't be a level. Weight in a distant band can pull a mark far out, and the centre too.", "The shares of the highest filled and the lowest empty state are means over any states that are degenerate with them. Those within 0.3 eV can differ, since a flatter band nearby can outweigh that state.", "The remaining notes are on the crystal's structure and ground state.", "The gap in r²SCAN is typically 20 to 30% too narrow, by our tests."], "caution": "Some of these results are doubtful; see the notes after them.", "structure": {"cell": {"a": 4.471, "c": 8.479}, "sites": [["Zn", "2a", 0, 0, 0], ["Zn", "2c", 0, 0.5, 0.25], ["Ga", "2b", 0, 0, 0.5], ["P", "2d", 0, 0.5, 0.75], ["N", "8g", 0.2047, 0.2784, 0.6363]], "relaxed_in": "r²SCAN", "starting_structure": "a calculated one from the Alexandria database"}, "values": {"filled_shells": {"Zn 3d": {"electrons_per_atom": 10.0, "centre_eV": -5.44, "lower_mark_eV": -6.4, "upper_mark_eV": -3.6}, "Ga 4s": {"electrons_per_atom": 0.7, "centre_eV": -8.31, "lower_mark_eV": -15.8, "upper_mark_eV": -3.8}, "Ga 4p": {"electrons_per_atom": 1.1, "centre_eV": -4.63, "lower_mark_eV": -7.9, "upper_mark_eV": -1.6}, "P 3p": {"electrons_per_atom": 1.2, "centre_eV": -5.73, "lower_mark_eV": -7.4, "upper_mark_eV": -2.9}, "N 2p": {"electrons_per_atom": 4.5, "centre_eV": -3.41, "lower_mark_eV": -7.2, "upper_mark_eV": -0.6}}, "shares_within_0.3_eV_of_the_valence_band_top_percent": {"N 2p": 84, "Zn 3d": 10, "Ga 4p": 1, "the rest": 4}, "shares_within_0.3_eV_of_the_conduction_band_bottom_percent": {"Ga 4s": 11, "N 2p": 5, "Ga 4p": 1, "the rest": 83}, "shares_of_the_highest_filled_state_percent": {"N 2p": 85, "Zn 3d": 10, "Ga 4p": 1, "the rest": 4}, "shares_of_the_lowest_empty_state_percent": {"Ga 4s": 12, "N 2p": 1, "the rest": 87}}, "ground_state": {"method": "r²SCAN", "program": "our DFT code", "energy_above_hull_meV_per_atom": 12, "magnetic_order": "none"}, "notes_on_the_results": {"notes": ["The rest of the states lies in shells that aren't named, such as most elements' outer s, or in no orbital, as between the atoms. At the conduction-band bottom it is so large that the named shells are a poor description. Most metals' empty p shells aren't projected on, so their neighbours' counts and shares take in part of that weight.", "The remaining notes are on the crystal's structure and ground state.", "The crystal lies 12 meV per atom above another structure of this formula, one from our own calculations in space group Pc."]}, "run_times": {"this_property": ["Our DFT code, r²SCAN single point with density of states (8 atoms, 7×7×7 k-mesh, 14×14×14 k-mesh for the density of states): 14 s on 16 vCPUs (AMD EPYC)."]}}